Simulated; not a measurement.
{"formula": "Tl2SrFeBr6", "space_group": "P-1", "property": "relaxed structure and formation energy", "method": {"name": "r²SCAN+U+rVV10 (U = 2.5 eV on Fe)", "program": "our DFT code", "known_error": "On oxides and halides with a U in our tests, it missed measured formation enthalpies by 0.03 eV per atom and volumes by 2% on average. Its competing phases and elements may have used any of our builds. Put on one zero, their energies agreed within 0.13 meV per atom in nine of ten, but about one magnetic run in fifty ended in another state."}, "notes": ["A learned potential took the relaxation's first steps, and DFT finished it. No distortion of lower symmetry was looked for, except any that an order of spins or orbitals brings, so the crystal may be unstable against one.", "The values with spin–orbit coupling rest on a further run, with no atom moved and the spins started along c. All the others leave it out. In our tests on six compounds, our DFT code and VASP differed by 0.01 eV per atom on average in the coupling's effect on the formation energy.", "The hull is built from a list of measured and predicted phases of these elements, in the same method. Most of those were relaxed by a learned potential and then loosely by DFT, which in a few left the potential's cell as it was.", "The energies of the metals with a U, and of O₂, F₂ and Cl₂, each have a shift that is fitted to measured formation enthalpies.", "A label such as Br1 counts that element's sites, in the structure's order.", "Our list of phases has no other structure of this formula, so none was compared.", "Its gap is called direct or indirect in the zone of the magnetic cell, which is twice as large as the crystal's primitive cell and folds its bands.", "In our tests on five chlorides and bromides, the gap in r²SCAN with a U was up to 1.5 eV too narrow.", "r²SCAN+U+rVV10 can choose the wrong magnetic order, or give one to a crystal that really has none.", "With a U, an order of the d orbitals can distort a crystal far more than it really does."], "caution": "Some of these results are doubtful; see the notes after them.", "structure": {"cell": {"a": 7.503, "b": 7.61, "c": 7.665, "alpha": 91.31, "beta": 118.99, "gamma": 117.16}, "sites": [["Tl", "2i", 0.4948, 0.7199, 0.2602], ["Sr", "1a", 0, 0, 0], ["Fe", "1g", 0, 0.5, 0.5], ["Br", "2i", 0.0282, 0.3438, 0.8122], ["Br", "2i", 0.0639, 0.8264, 0.6952], ["Br", "2i", 0.4742, 0.6958, 0.681]], "relaxed_in": "r²SCAN+U+rVV10 (U = 2.5 eV on Fe)", "before_relaxation": {"source": "a calculated one from the Alexandria database", "space_group": "R-3", "cell": {"a": 7.963, "c": 18.676}, "sites": [["Tl", "6c", 0, 0, 0.2779], ["Sr", "3a", 0, 0, 0], ["Fe", "3b", 0, 0, 0.5], ["Br", "18f", 0.0331, 0.4339, 0.2479]]}}, "values": {"formation_energy_eV_per_atom": -1.315, "energy_above_hull_meV_per_atom": 64, "band_gap_eV": 3.16, "gap_is_direct": false, "least_direct_gap_eV": 3.18, "density_g_per_cm3": 5.3, "volume_Å3_per_atom": 32.35, "magnetic_order": "antiferromagnetic", "kind_of_order_is_decided_in_this_method": true, "net_moment_μB_per_formula_unit": 0.0, "formation_energy_with_spin_orbit_eV_per_atom": -1.276, "band_gap_with_spin_orbit_eV": 3.08, "dimensions_of_bonding": 3, "is_polar": false, "nearest_neighbours_Å": {"Fe–Br": 2.59, "Sr–Br": 2.99, "Tl–Br": 3.3}, "neighbours": {"Tl": "6 Br at 3.30 to 3.60 Å [1 more Br at 4.10 Å]", "Sr": "6 Br at 2.99 Å [SrBr₆ octahedron, angles 84 to 96°]", "Fe": "6 Br (2 at 2.59 and 4 at 2.66 Å) [FeBr₆ octahedron]", "Br1": "1 Fe at 2.66 Å, 1 Sr at 2.99 Å and 2 Tl at 3.32 and 3.48 Å", "Br2": "1 Fe at 2.59 Å, 1 Sr at 2.99 Å and 2 Tl at 3.38 and 3.60 Å", "Br3": "1 Fe at 2.66 Å, 1 Sr at 2.99 Å and 2 Tl at 3.30 and 3.31 Å"}, "lowest_mixture_of_other_formulas": [{"formula": "TlFeBr3", "space_group": "Pnma", "share_of_atoms": 0.5, "formation_energy_eV_per_atom": -0.907, "structure_is_from": "the Materials Project"}, {"formula": "TlSr2Br5", "space_group": "P2_1/c", "share_of_atoms": 0.4, "formation_energy_eV_per_atom": -2.073, "structure_is_from": "the Materials Project"}, {"formula": "TlBr", "space_group": "Pm-3m", "share_of_atoms": 0.1, "formation_energy_eV_per_atom": -0.954, "structure_is_from": "the Materials Project"}], "energy_above_that_mixture_meV_per_atom": 64}, "notes_on_the_results": {"notes": ["The crystal's relaxation began in space group R-3 with 10 atoms in the primitive cell, and didn't keep that symmetry.", "Through its 6 Br, Tl shares edges with 3 Tl, 2 Sr and 2 Fe, and corners with 2 Sr and 2 Fe. Through its 6 Br, Sr shares edges with 4 Tl, and corners with 4 Tl and 6 Fe. Through its 6 Br, Fe shares edges with 4 Tl, and corners with 4 Tl and 6 Sr.", "The formation energy is relative to hcp Tl, fcc Sr (ferromagnetic in r²SCAN+rVV10, unlike the real metal; the moments lower that metal by about 8 meV per Sr atom), Fe's fitted energy and solid Br₂.", "The spins lie 7.5 Å or more apart and hardly couple, so they would be paramagnetic at all but the lowest temperatures.", "Occupations of the d shells' natural orbitals, out of 1 for each spin, with U = 2.5 eV on Fe: Fe, majority 1.00 × 5 and minority 0.99, 0.15, 0.08, 0.03 × 2.", "The electrons with a U may settle in several states, and this is the lowest that a search found in this cell. The orbitals with a U have less symmetry than the starting structure, and the atoms were free to follow."]}, "run_times": {"relaxation_and_ground_state": ["The learned potential PET-OMat, first guess at the structure, which DFT may not use (10 atoms): 18 s on 4 vCPUs (AMD EPYC).", "Our DFT code, r²SCAN+U+rVV10 single point (10 atoms, 3×3×3 k-mesh, spin-polarised): 49 s on 4 vCPUs (Intel Xeon).", "Our DFT code, r²SCAN+U+rVV10 search for the lowest filling of the orbitals, 3 runs (spin-polarised, light settings): from 5.5 min (10 atoms, 12 k-points) to 9.9 min (10 atoms, 2×2×2 k-mesh) on 4 vCPUs (Intel Xeon), summing to 24 min.", "Our DFT code, r²SCAN+U+rVV10 single point, 10 runs (10 atoms): from 9 s (3×3×3 k-mesh, light settings) to 66 s (3×3×3 k-mesh, spin-polarised) on 4 vCPUs (Intel Xeon), summing to 6.0 min.", "Our DFT code, r²SCAN+U+rVV10 single point, 9 runs (20 atoms, 12 k-points, spin-polarised, light settings): 18 to 47 s each on 16 vCPUs (Intel Xeon), summing to 4.0 min.", "Our DFT code, r²SCAN+U+rVV10 relaxation, 5 runs (spin-polarised): from 46 s (10 atoms, 3×3×3 k-mesh, 9 steps) to 2.7 min (20 atoms, 72 k-points, 2 steps) on 16 vCPUs (Intel Xeon), summing to 7.2 min.", "Our DFT code, r²SCAN+U+rVV10 single point with band energies, 3 runs (20 atoms, spin-polarised): from 53 s (12 k-points, bands at 11 k-points) to 63 s (72 k-points, bands at 36 k-points) on 16 vCPUs (Intel Xeon), summing to 2.9 min.", "Our DFT code, r²SCAN+U+rVV10+SOC single point with band energies (20 atoms, 12 k-points, bands at 11 k-points): 91 s on 16 vCPUs (Intel Xeon).", "Together these used 6.2 vCPU-hours."]}}